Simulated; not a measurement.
{"formula": "Rb3PO3S", "space_group": "R3c", "property": "Bader charges", "method": {"name": "r²SCAN, with Bader's analysis of the density", "program": "our DFT code", "known_error": "In our tests on over 100 crystals, our DFT code's and VASP's mean charges of an element differed by 0.01 e in the median, and by about 0.3 e at most, in perchlorates, where our DFT code's match a calculation with all the electrons."}, "notes": ["A Bader charge is not an oxidation state: in a salt it's usually smaller, and in an alloy it also counts how the atoms share the space.", "Our own script averages the atoms' charges, and gives any maximum of the density on a bond between two like atoms of a non-metal or metalloid to those atoms.", "The remaining notes are on the crystal's structure and ground state.", "The gap in r²SCAN is typically 20 to 30% too narrow, by our tests."], "values": {"mean_charges_e": {"Rb": 0.85, "P": 3.38, "O": -1.59, "S": -1.17}, "mean_basin_volumes_Å3": {"Rb": 27.7, "P": 4.5, "O": 18.6, "S": 38.2}}, "structure": {"cell": {"a": 9.686, "c": 13.664}, "sites": [["Rb", "18b", 0.0007, 0.3077, 0], ["P", "6a", 0, 0, 0.2892], ["O", "18b", 0.0094, 0.1559, 0.8225], ["S", "6a", 0, 0, 0.1338]], "relaxed_in": "r²SCAN", "starting_structure": "a calculated one, made by putting other elements into a structure from the Materials Project or the Crystallography Open Database and relaxing it with the learned potential PET-OMat"}, "ground_state": {"method": "r²SCAN", "program": "our DFT code", "energy_above_hull_meV_per_atom": 22, "magnetic_order": "none"}, "notes_on_the_results": {"notes": ["The remaining notes are on the crystal's structure and ground state.", "The crystal lies 22 meV per atom above another structure of this formula, one built by analogy with a form of K₃PO₃S, in space group P2_1/m."]}, "run_times": {"this_property": ["Our DFT code, r²SCAN single point with Bader charges (16 atoms, 108 k-points): 29 s on 4 vCPUs (Intel Xeon)."]}}